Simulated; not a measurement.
{"formula": "PbU4O12", "space_group": "C2/m", "property": "refractive index and optical absorption", "method": {"name": "r²SCAN+U by independent particles, moved to HSE06's gap, without excitons, local fields, phonons or spin–orbit coupling", "program": "dft", "known_error": "We have no test on magnets, and in our tests on 54 other crystals with direct gaps over 1.2 eV, it missed the refractive index measured below the gap by 3% on average."}, "notes": ["In a magnet one shift for all transitions is crude, and those within an ion's own shell, which colour many such crystals, are missing. With Pb and uranium, spin–orbit coupling could lower the edge by anything from almost nothing to about 1.2 eV, and no value from this spectrum is corrected for that. If p, d or f levels of Pb and uranium form a band edge, spin–orbit coupling mixes them, which can brighten a weak or forbidden transition, though not one that parity forbids, and can shrink the spread between polarisations. r²SCAN+U misplaces the f levels of uranium, so the transitions from or to them are unreliable.", "Spin–orbit coupling, which is left out, splits a partly filled f shell, and may change the gap and this spectrum markedly.", "The onsets share the error of HSE06's gap. We have no test on such magnets, and in our tests on four magnetic dioxides of actinides HSE06 missed the measured gap by 0.3 eV on average.", "Coordinates of k are in the reciprocal axes of the conventional cell.", "The remaining notes are on the crystal's structure and ground state.", "The ground state's moments on uranium are the spins alone, without the orbital moments that spin–orbit coupling brings. The real moments on uranium, and their order, may be quite different, or they may vanish.", "In our tests on UO₂, CeO₂ and CeF₃, the gap in r²SCAN+U was about 1 to 3 eV too narrow (against the measured gaps in Chen and Kaltsoyannis, J. Phys. Chem. C 126, 11426, 2022; Lukens et al., Chemical Science, 2023; and Itoh et al., Journal of Luminescence, 2009).", "With spin–orbit coupling a gap in r²SCAN+U is usually too narrow, so it needn't be nearer the real one than the gap without.", "r²SCAN+U can choose the wrong magnetic order, or give one to a crystal that really has none.", "With a U, an order of the f orbitals can distort a crystal far more than it really does."], "caution": "Some of these results are doubtful; see the notes after them.", "values": {"refractive_index_at_long_wavelengths": 2.12, "electronic_permittivity": 4.49, "refractive_index_at_589_nm": 2.19, "refractive_index_at_589_nm_by_polarisation": {"nearly perpendicular to the ab plane": 2.18, "along b": 2.19, "at 8° from a": 2.2}, "birefringence_at_long_wavelengths": 0.027, "birefringence_at_589_nm": 0.023, "abbe_number": 21, "onset_of_direct_absorption_at_1_per_μm_eV": 4.12, "onset_above_band_gap_eV": 1.16, "onset_of_direct_absorption_at_10_per_μm_eV": 4.42, "direct_absorption_at_589_nm_per_μm": 0, "efficiency_of_an_ideal_solar_cell_0.5_μm_thick_by_direct_absorption_percent": 0.8}, "structure": {"cell": {"a": 11.803, "b": 8.411, "c": 8.311, "beta": 134.55}, "sites": [["Pb", "2a", 0, 0, 0], ["U", "4e", 0.25, 0.25, 0], ["U", "4f", 0.25, 0.25, 0.5], ["O", "4i", 0.2413, 0, 0.4498], ["O", "4i", 0.2451, 0, 0.0367], ["O", "8j", 0.0037, 0.2431, 0.7949], ["O", "8j", 0.2231, 0.2227, 0.7063]], "relaxed_in": "r²SCAN+U (U = 1 eV on uranium)", "starting_structure": "a calculated one from the Alexandria database"}, "ground_state": {"method": "r²SCAN+U", "program": "dft", "energy_above_hull_meV_per_atom": 47, "magnetic_order": "antiferromagnetic"}, "notes_on_the_results": {"notes": ["Every transition is moved up by 1.41 eV, which makes the least direct gap 2.97 eV, as in HSE06. That is also its band gap, to within 0.02 eV.", "The transition across r²SCAN+U's least direct gap, at the zone-boundary point k = (1, 0, −0.5), is forbidden or nearly so: its Kane energy 2|p|²/m is under 0.01 eV. The first transition at that point whose mean Kane energy is 1 eV or more lies 2.99 eV higher.", "Direct absorption that is under 1 per μm, but can still matter in a thick piece, begins at the least direct gap of 2.97 eV.", "Some polarisation reaches 1 per μm at 3.01 eV, but from 3.03 to 4.05 eV none does, and only at 4.36 eV do they all. The first polarisation lies at 11° from c and the last at 20° from c, 9° apart. In between, the strongest absorption falls back to 0.01 per μm, at 3.10 eV.", "Up to 10 eV, the mean ε₂, smoothed by 0.1 eV, has peaks of 3.9 at 5.0 eV and 6.9 at 7.6 eV.", "Sunlight (AM1.5G) offers 2.1 mA/cm² above the band gap of 2.96 eV, of which a film 500 nm thick on a mirror, with no reflection at its front, absorbs 0.3. With only the radiative loss of a perfect absorber with that gap, a film's efficiency would be 0.8%.", "A weaker band lies below the main absorption, and the onset at 1 per μm may be either's.", "The remaining notes are on the crystal's structure and ground state.", "The crystal's relaxation began in space group I4/mmm with 17 atoms in the primitive cell, and didn't keep that symmetry."]}, "run_times": {"this_property": ["HSE06 single point with band energies, 2 runs (17 atoms, 3×3×3 k-mesh, spin-polarised): 3.2 min (bands at 6 k-points) and 9.2 min (bands at 8 k-points) on 16 vCPUs.", "PBEsol+U single point, 2 runs (17 atoms, 2×2×2 k-mesh, spin-polarised): 36 to 45 s each on 4 vCPUs (Intel Xeon).", "PBEsol+U search for the lowest filling of the orbitals (17 atoms, 2×2×2 k-mesh, spin-polarised, light settings): 3.1 min on 4 vCPUs (Intel Xeon).", "r²SCAN+U single point with independent-particle optics, 2 runs (17 atoms, 5×5×5 k-mesh, spin-polarised): 1.7 min (1 k-point for the optics, 75 empty bands) and 23 min (108 empty bands, k·p interpolation between the k-points) on 16 vCPUs.", "Together these used 10 vCPU-hours."]}}